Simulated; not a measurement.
{"formula": "TmWO4Cl", "space_group": "P-1", "property": "large polarons", "method": {"name": "r²SCAN, by Fröhlich's model and Feynman's solution of it, from the band masses, the Born charges and the vibrations at Γ", "program": "our DFT code", "known_error": "In our tests on six simple semiconductors and halides, the electrons' coupling lay within 20% of the value that follows from measurements in five (listed by Devreese, arXiv:cond-mat/0004497) and was half of it in CuCl (whose measured phonon we took from memory), and holes, edges of d or f bands and compounds of Pb, Bi or Po weren't tested; none of those tests used our PAW files with 4f in the core."}, "notes": ["Spin–orbit coupling is left out. Where an edge is made of the levels of W, other than s levels, it can change that carrier's mass severalfold, and the other values change with the mass.", "With 4f held in the core, the band edges are those of the other electrons, and the real crystal may have a 4f level between them.", "Masses are in electron masses, at the polar phonons' energy from each band edge, and α is the Fröhlich coupling. The model leaves out short-range forces, which can trap a carrier whatever its α.", "Here k is in the reciprocal vectors of the cell that is given.", "The remaining notes are on the crystal's structure and ground state.", "Tm is calculated as trivalent, with its 4f electrons held in the core, so their moment and levels are left out. Its PAW file is pslibrary's, regenerated with an added f projector that was set by agreement with VASP.", "Tm's empty 4f level may really lie below the conduction band, and narrow the gap.", "The gap in r²SCAN is usually too narrow, unless a real 4f level lies inside it.", "The ground state's values with spin–orbit coupling are our DFT code's without it, plus the changes that VASP finds in r²SCAN, since our DFT code can't add it with our PAW files that hold 4f electrons in the core."], "caution": "Some of these results are doubtful; see the notes after them.", "structure": {"cell": {"a": 5.904, "b": 6.513, "c": 6.859, "alpha": 73.71, "beta": 76.99, "gamma": 70.55}, "sites": [["Tm", "2i", 0.2419, 0.2024, 0.3687], ["W", "2i", 0.3817, 0.3553, 0.7646], ["O", "2i", 0.092, 0.5194, 0.6991], ["O", "2i", 0.3581, 0.2526, 0.0321], ["O", "2i", 0.4195, 0.4752, 0.3108], ["O", "2i", 0.4759, 0.1288, 0.631], ["Cl", "2i", -0.0005, 0.031, 0.7303]], "relaxed_in": "r²SCAN", "starting_structure": "a calculated one from the Materials Project"}, "values": {"electron_frohlich_coupling": 4.01, "electron_polaron_binding_meV": 202, "electron_polaron_mass_m_e": 4.3, "hole_frohlich_coupling": 5.2, "hole_polaron_binding_meV": 265, "hole_polaron_mass_m_e": null, "mean_longitudinal_polar_phonon_meV": 48}, "ground_state": {"method": "r²SCAN", "program": "our DFT code", "energy_above_hull_meV_per_atom": 0, "magnetic_order_without_4f_moments": "none"}, "notes_on_the_results": {"notes": ["ε∞ is 3.40 and ε₀ is 8.34, and 1/ε∞ − 1/ε₀, as a mean over directions, is 0.175. The longitudinal polar modes that screen most lie between 22 and 121 meV. One mean stands for them only roughly.", "Electrons, at the zone-boundary point k = (0, 0, 0.5): the conductivity mass is 1.6, and α uses ⟨√m⟩² = 1.6. Summed over the polar modes, α is 4.01, and with a mean phonon of 48 meV the length √(ħ/2mω) is 7.0 Å. The polaron is bound by 202 meV, and its mass is 4.3.", "Holes, at the zone-boundary point k = (0, 0.5, 0): the conductivity mass is 1.5, and α uses ⟨√m⟩² = 2.7. Summed over the polar modes, α is 5.20, and with a mean phonon of 47 meV the length √(ħ/2mω) is 5.5 Å. The polaron is bound by 265 meV, and its mass is 24. With the band's anisotropy, the coupling is taken to add to the polaron's mass as α = 7.12 would in a round band. By direction and band, the masses run from about 0.68 to 14 or more, so one mass stands for them only roughly. The polaron's mass counts as no value, since at so strong a coupling it rises steeply with any error in α, and the carrier may trap itself."]}, "run_times": {"this_property": ["Our DFT code, r²SCAN DFPT Γ-point phonons, permittivity and Born charges with their ground state (14 atoms, 48 k-points, 4×4×4 k-mesh for the field's response in a reduced basis, 288-point k-mesh for the sum of the electric susceptibility): 7.3 min on 16 vCPUs (AMD EPYC).", "Our DFT code, r²SCAN single point with band energies, 4 runs (14 atoms, 48 k-points): from 8 s (bands at 45 k-points) to 11 s (bands at 189 k-points) on 16 vCPUs (AMD EPYC), summing to 38 s.", "Our DFT code, r²SCAN single point with band energies (14 atoms, 48 k-points, bands at 31 k-points): 20 s on 4 vCPUs (Intel Xeon).", "Together these used 2.1 vCPU-hours."]}}